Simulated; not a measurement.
{"formula": "Ba3Ta2S7", "space_group": "Cmmm", "property": "optical response and colour of a metal", "method": {"name": "r²SCAN+rVV10", "program": "dft", "known_error": "In our tests on 21 metals, its reflectance near 633 nm missed the measured one by 4 percentage points in the median, but by 19 to 28 in copper, TiN and AuAl₂, and in an earlier test by 38 in VN."}, "notes": ["The spectrum is that of independent particles, without local fields or spin–orbit coupling. The free electrons' damping isn't calculated, but taken as 0.1 eV. The transitions between bands are smeared by 0.1 eV, and their lifetimes, which would smooth peaks and dips, are left out.", "A reflectance is a flat surface's at normal incidence, and the colour is that of its mirror reflection in daylight. They and ε are means over polarisations. The film is free-standing and has that mean ε, and the sunlight is AM1.5G. The sphere is far smaller than the wavelength, and a value for a range is a mean over photon energy.", "The lowest plasmon is taken as the first energy at which ε₁ rises through zero with an ε₂ under 2, or under 5 if that zero is sharp. The strongest peak of energy loss can lie far higher."], "caution": "The crystal's structure or ground state is in some doubt; see the notes after the results.", "values": {"unscreened_plasma_energy_of_free_electrons_eV": 3.2, "least_unscreened_plasma_energy_over_polarisations_eV": 1.38, "polarisation_of_plasmon_and_onset": "along c", "lowest_plasmon_eV": 1.39, "interband_onset_eV": null, "width_of_clear_window_above_plasmon_eV": 0.47, "reflectance_percent": {"450 nm": 30, "550 nm": 24, "633 nm": 21, "650 nm": 20}, "permittivity_at_633_nm": {"ε1": 6.3, "ε2": 2.4}, "interband_ε2": {"0.5 eV": 1.9, "0.75 eV": 9.2, "1 eV": 8.8, "1.25 eV": 3.5, "1.5 eV": 1.1, "2 eV": 2.5, "3 eV": 8.5, "5 eV": 5.1}, "colour_CIELAB": {"L*": 56, "a*": 1, "b*": -9, "C*": 10}, "sunlight_absorbed_by_an_opaque_piece_percent": 64, "daylight_through_a_10_nm_film_percent": 66, "width_of_hyperbolic_range_eV": 0.33, "absorption_of_a_small_sphere_in_water_um2_per_um3": {"400 to 700 nm": 7.5, "700 to 1350 nm": 16}, "mean_interband_ε2_from_800_to_2500_nm": 5.7}, "structure": {"cell": {"a": 4.877, "b": 24.931, "c": 4.737}, "sites": [["Ba", "2a", 0, 0, 0], ["Ba", "4i", 0, 0.1835, 0], ["Ta", "4j", 0, 0.4015, 0.5], ["S", "2c", 0.5, 0, 0.5], ["S", "4i", 0, 0.4012, 0], ["S", "4j", 0, 0.0956, 0.5], ["S", "4j", 0, 0.3016, 0.5]], "relaxed_in": "r²SCAN+rVV10", "starting_structure": "a calculated one from the Alexandria database"}, "ground_state": {"method": "r²SCAN+rVV10", "program": "dft", "energy_above_hull_meV_per_atom": 93, "magnetic_order": "none"}, "notes_on_the_results": {"notes": ["The free electrons' plasma energy is 3.20 eV (3.6 along a, 1.4 along b and 4.0 along c). The plasmon is given for light polarised along c, where the crystal conducts best. With the transitions between bands, the lowest plasmon lies at 1.39 eV, where that polarisation's ε₁ rises through zero and ε₂, with the free electrons' part, is 0.77. By axis, the lowest plasmons are: 1.23 eV along a, 1.56 eV (a zero at 0.29 eV is too damped) along b and 1.39 eV along c.", "Up to 8 eV, the mean ε₂ of the transitions between bands has local peaks of 10 at 0.9 eV, 8.9 at 3.4 eV and 6.7 at 6.6 eV. For light polarised along c, the ε₂ of the transitions between bands is already over 1 at 0.3 eV, the lowest energy that is looked at, so no onset is given. But it falls under 1 higher up. Counting only energies below 5 eV, it stays there longest from 0.49 eV, and that stretch ends at 1.86 eV. It stays under 1 from the plasmon up to 1.86 eV, which is a clear window of 0.47 eV.", "At 633 nm, depending on the polarisation, it reflects 24% along a, 19% along b and 19% along c, a contrast of 6 points by the unrounded values.", "Between 0.5 and 5 eV, a small sphere of it in water absorbs with its most prominent peak at 1.20 eV, where its cross-section for each volume is 44 μm² per μm³ and ε is −3.4 + 1.2i for the polarisation that absorbs most. The sphere's plasmon needs ε₁ near −3.5 and a small ε₂.", "From 0.34 eV to 0.67 eV the crystal is hyperbolic: ε₁ is negative for one polarisation and positive for another, and in both larger in size than ε₂. The loss matters least at 0.50 eV, where ε is −43 + 11i along a, 24 + 5.3i along b and −58 + 13i along c. Its lower end is set by the positive ε₁, and just beyond it ε is 5.5 + 6.1i along b. Its upper end is set by the positive ε₁, and just beyond it ε is 24 + 25i along b.", "The remaining notes are on the crystal's structure and ground state.", "Another structure of this formula, one from Alexandria in space group I4/mmm, lies 62 meV per atom below the crystal."]}, "run_times": {"this_property": ["r²SCAN+rVV10 single point with independent-particle optics (12 atoms, 243 k-points, 158 bands, k·p interpolation between the k-points): 48 s on 16 vCPUs (Intel Xeon)."]}}